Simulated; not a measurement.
{"formula": "ZnGa3ON3", "space_group": "P1", "property": "point defect", "of": {"defect": "Ga vacancy", "site": ["Ga", "1a", 0.5011, 0.0031, 0.5057]}, "method": {"name": "r²SCAN supercell at one k-point, searched from several starting structures in PBEsol, corrected for its size, and set against HSE06's band edges", "program": "VASP 6.6.1, with our DFT code for the band edges and the permittivity, and pydefect 0.10.1 for the correction"}, "notes": ["At a charge of −1 or above, the vacancy's holes can bond the anions around it in many ways. So further starting structures brought those anions together, or moved one towards the empty site. The most promising new structures, if any, were also relaxed in r²SCAN, and count where it finds them clearly lower. A still lower one isn't ruled out.", "The remaining notes are on the crystal's structure and ground state.", "The gap of an oxide of Zn, Cd, In or tetravalent Sn in r²SCAN is often half the real one."], "caution": "Some of these results are doubtful; see the notes after them.", "structure": {"cell": {"a": 6.395, "b": 6.395, "c": 10.393, "alpha": 90.03, "beta": 90.05, "gamma": 119.99}, "sites": [["Zn", "1a", 0, 0, 0], ["Zn", "1a", 0.1609, 0.8238, 0.2469], ["Zn", "1a", 0.4902, 0.496, 0.4992], ["Zn", "1a", 0.6615, 0.8387, 0.7503], ["Ga", "1a", 0.1494, 0.3239, 0.7559], ["Ga", "1a", 0.1569, 0.3376, 0.2557], ["Ga", "1a", 0.1579, 0.8303, 0.7543], ["Ga", "1a", 0.4832, 0.9973, 0.0055], ["Ga", "1a", 0.4829, 0.487, 0.0044], ["Ga", "1a", 0.5011, 0.0031, 0.5057], ["Ga", "1a", 0.6481, 0.828, 0.2561], ["Ga", "1a", 0.6577, 0.3231, 0.7541], ["Ga", "1a", 0.6584, 0.3285, 0.2543], ["Ga", "1a", 0.983, 0.4841, 0.5039], ["Ga", "1a", 0.985, 0.0023, 0.5061], ["Ga", "1a", 0.9913, 0.4963, 0.0042], ["O", "1a", 0.1554, 0.8286, 0.4501], ["O", "1a", 0.4846, 0.4846, 0.7016], ["O", "1a", 0.6442, 0.8216, 0.9498], ["O", "1a", 0.9831, 1.0011, 0.1995], ["N", "1a", 0.1498, 0.326, 0.4403], ["N", "1a", 0.1599, 0.338, 0.9402], ["N", "1a", 0.16, 0.8228, 0.9407], ["N", "1a", 0.4841, 0.9993, 0.69], ["N", "1a", 0.4898, 0.4957, 0.1915], ["N", "1a", 0.4992, 0.0016, 0.1899], ["N", "1a", 0.6564, 0.3294, 0.9406], ["N", "1a", 0.6594, 0.3262, 0.4404], ["N", "1a", 0.6602, 0.8367, 0.441], ["N", "1a", 0.9837, 0.4865, 0.19], ["N", "1a", 0.9896, 0.4962, 0.6905], ["N", "1a", 0.9998, 0.9996, 0.6908]], "relaxed_in": "r²SCAN", "starting_structure": "a calculated one from the Open Quantum Materials Database"}, "values": {"host_band_gap_eV": 2.61, "stable_charges": [3, 1, 0, -1, -2], "further_charges_may_be_stable": true, "transition_levels": [{"charges": "+3/+1", "above_valence_band_eV": 0.84, "below_conduction_band_eV": 1.77}, {"charges": "+1/0", "above_valence_band_eV": 1.23, "below_conduction_band_eV": 1.38}, {"charges": "0/-1", "above_valence_band_eV": 1.43, "below_conduction_band_eV": 1.18}, {"charges": "-1/-2", "above_valence_band_eV": 2.08, "below_conduction_band_eV": 0.53}], "formation_energy_with_fermi_level_at_valence_band_top_eV": {"+3": 3.19, "+2": 4.18, "+1": 4.86, "0": 6.09, "-1": 7.53, "-2": 9.61, "-3": 12.25}, "formation_energy_with_fermi_level_in_mid_gap_eV": 6.09, "growth_for_these_energies": {"chemical_potentials_from_elements_at_0_K_eV": {"Ga": -0.42}, "in_equilibrium_with": ["the phases into which the crystal would decompose, in its place", "elemental Zn", "solid GaN from the Materials Project", "solid ZnGaON from our own calculations", "solid ZnGa₂O₄ from the Materials Project"]}, "unpaired_electrons": {"+3": 0, "+1": 0, "0": 1, "-1": 2, "-2": 1}, "capture_of_a_carrier": {"charge_before": 1, "captures": "electron", "zero_phonon_line_eV": 1.38, "relaxation_energy_eV": 1.44, "mean_phonon_energy_meV": null, "huang_rhys_factor": null, "classical_barrier_to_nonradiative_capture_eV": null, "emission_peak_if_radiative_eV": null, "emission_width_at_300_K_eV": null}}, "ground_state": {"method": "r²SCAN", "program": "our DFT code", "energy_above_hull_meV_per_atom": 32, "magnetic_order": "none"}, "notes_on_the_results": {"notes": ["Charges from +3 to −3 were calculated, in a supercell of 96 atoms whose images lie 11.1 Å apart. There, at one mean-value k-point, away from Γ, VASP relaxed 48 defect structures with PBEsol, and then, with r²SCAN, the best at each charge that the defect held. A relaxation stops, often at its first step in the second functional, once it is predicted to gain under 4 meV more in the first or 8 meV in the second, and that gain is counted. One that runs out of steps may have up to 50 meV left. The size correction (after Kumagai and Oba) uses a static permittivity of 9.6 to 10.9 by axis. Of three sites it is on the one that is lowest at a charge of −3, by 0.03 and 0.91 eV in PBEsol. Its other charges were started only there, and on another site its levels may differ. Of the twelve sites that Ga has, only three were calculated.", "Aligned by the mean electrostatic potential, HSE06's valence-band top lies 0.64 eV below r²SCAN's, and its conduction-band bottom 0.30 eV above r²SCAN's, whose gap is 1.67 eV with the supercell's settings. Unless it is said below, a deep level stays put while those edges move, so its depth changes by that edge's shift.", "The level (+3/+1) takes more than one electron at once (negative U), and there the charge +2 lies 0.16 eV higher.", "At a charge of −2, with one unpaired electron and 77% of the atoms' spin on two N, its 3 nearest N (at first 1.92 Å away) move about 0.15 Å outwards, and its nearest O (at first 2.00 Å away) moves about 0.3 Å outwards. At a charge of −1, with two unpaired electrons and 79% of the atoms' spin on three N, its 3 nearest N (at first 1.92 Å away) move about 0.2 Å outwards, and its nearest O (at first 2.00 Å away) moves about 0.25 Å outwards. At a charge of 0, with one unpaired electron and 77% of the atoms' spin on three N, its 3 nearest N (at first 1.92 Å away) move about 0.25 Å outwards, and its nearest O (at first 2.00 Å away) moves about 0.2 Å outwards. At a charge of +1, one N atom nearby moves 2.2 Å, into the empty site, and then has 2 N at 1.33 Å. At a charge of +3, one N atom nearby moves 2.0 Å, into the empty site, and then has 2 N at 1.31 to 1.35 Å.", "By these energies the crystal can't form from N₂ and O₂ at 1000 K and 1 bar (−1.03 eV for N and −1.10 eV for O), so, of the growths that its competing phases allow, the one that needs the least of those gases is taken, whether or not it is the best. These energies put the crystal 32 meV per atom above its competing phases of other formulas, so it is taken as level with them, which narrows the chemical potentials' range or fixes them.", "At a charge of +1 the defect can capture an electron from the conduction-band bottom, which frees 1.38 eV. The atoms then rearrange, by 10.8 amu^½ Å in mass-weighted distance, and give 1.44 eV to phonons, which is more than that, so it gives off no light. Of that relaxation, 0.17 eV is the correction for the cell's size, mostly for the ions' polarisation beyond it. The motion and its forces are only those within the cell. An atom moves by 1.5 Å or more, so that distance is too long if a like site lies nearer. By the forces that set off that motion, the phonons' mean energy is 66 meV, and so the Huang–Rhys factor is 22. The two states' parabolas cross 0.00 eV up, which is the classical barrier to capture without light. Any error in HSE06's gap passes into these energies. One pair of parabolas doesn't describe so long a move, so the phonons' energy, the Huang–Rhys factor and the barrier can't be trusted. In our tests in GaN, this method's emission peaks were 0.15 to 0.9 eV too low.", "The closed shell at a charge of −3 didn't come out stable, but may be, since in r²SCAN the size correction and the valence-band top's move to HSE06's come to over two thirds of its level's height.", "The size correction reaches 2.2 eV, so the energy at a charge of −3 is less sure. The charge 0 is stable by only 0.10 eV, which is within this method's error, so it may not be stable at all. Each charge's spin was chosen at a k-point that splits degenerate levels, and in PBEsol unless another came close there, so a higher one may be the true one. Only the nearest neighbours are listed, so longer bonds may be left out. HSE06 often makes so wide a gap too narrow, by a few tenths of an eV or, in the widest, by over 2 eV, so levels may lie further from one edge or both than is given, and one just inside the true gap may be missed. The edges' error also passes into the formation energies of charged states, and of those with a shallow or localised carrier."], "on_the_method": {"known_error": "This sort of defect wasn't checked systematically, but donors' levels deeper than 0.1 eV were 0.4 eV from measured ones on average, and anion vacancies' 0.6 eV; formation energies were 0.5 eV off for Schottky and Frenkel pairs, nearly all in halides, and a like calculation of neutral oxygen vacancies was 0.8 eV off."}}, "run_times": {"this_property": ["Our DFT code, r²SCAN single point (32 atoms, 32 k-points): 27 s on 4 vCPUs (Intel Xeon 6975P-C).", "Our DFT code, HSE06 single point (32 atoms, 32 k-points): 8.1 min on 16 vCPUs (AMD EPYC).", "Our DFT code, r²SCAN single point with band energies (32 atoms, 60 k-points, bands at 4 k-points): 56 s on 16 vCPUs (Intel Xeon).", "Our DFT code, r²SCAN DFPT Γ-point phonons, permittivity and Born charges with their ground state (32 atoms, 60 k-points, 120-point k-mesh for the density and further k-points of its own for the field's response): 13 min on 16 vCPUs (AMD EPYC).", "pydefect, finite-size charge corrections, 62 runs: 1 to 3 s each on 4 vCPUs (AMD EPYC), summing to 2.2 min.", "Its runs, timed or not, include those on the perfect crystal, and any on an element, but not those behind its hull of competing phases."]}}